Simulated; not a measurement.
{"series": "Capture at the levels of In_Ga–Li_Ga in β-Ga₂O₃", "what_changes": "the charge", "about": "These values are gathered from the members' own records, and the series may have further members that aren't given here. A pair of members is compared in the methods that have both. The methods disagree on it if two put it in opposite orders, each by more than any stated margin, and it's otherwise too close to tell if one is within that margin. Signs are counted likewise. A percentage is null where the mean size is within the margin. Agreement between methods doesn't show that they're right.", "quantities": [{"quantity": "the level above the valence band, in eV", "methods_and_checks": ["DFT, in supercells of 120 to 224 sites, with the screened hybrid HSE06, r²SCAN with 1/ε∞ of exact exchange (DD-r²SCAN), the middle-range hybrid HISS and plain r²SCAN. Each has its own band edges and its own curves, along the line between the two charges' minima. A small v is a vacancy. HSE06's levels passed their lab check, missing 55 measured ones, mostly in Si, Ge and GaN, by 0.13 eV on average (10% of the gap), while HISS's and r²SCAN's failed it. HSE06's differences within a host missed by 0.14 eV, nearly their own mean size, its only three in oxides were about 0.4 eV too shallow, and no gate oxide or silicon nitride was checked."], "members": [{"member": "(+2/+1)", "note": "It lies on site 1 of Ga's 2 kinds (4 O at a mean 1.84 Å in the crystal) and site 2 of Ga's 2 kinds (6 O at a mean 2.00 Å in the crystal). +1 is never the stable charge. Its own record has further notes. In In_Ga–Li_Ga(+2), Li has left its site. Its +2 is a form that was reached from a neighbouring charge, 0.44 eV (10% of the gap) under the search's, and other members may have such a form uncounted. The search for starts, in HSE06 or r²SCAN, met a state well under its own lowest In_Ga–Li_Ga(+2), at this charge or another, in which the host had rearranged further or another defect had formed. That state wasn't taken as a start.", "HSE06": 1.05, "DD-r²SCAN": 1.74, "HISS": 1.66}, {"member": "(+1/0)", "note": "It lies on site 1 of Ga's 2 kinds (4 O at a mean 1.84 Å in the crystal) and site 2 of Ga's 2 kinds (6 O at a mean 2.00 Å in the crystal). +1 is never the stable charge. Its own record has further notes.", "HSE06": 0.91, "DD-r²SCAN": 1.7, "HISS": 1.51, "r²SCAN": 0.19}, {"member": "(0/-1)", "note": "It lies on site 1 of Ga's 2 kinds (4 O at a mean 1.84 Å in the crystal) and site 2 of Ga's 2 kinds (6 O at a mean 2.00 Å in the crystal). Its own record has further notes.", "HSE06": 1.37, "DD-r²SCAN": 1.74, "HISS": 1.84, "r²SCAN": 0.25}]}, {"quantity": "the mean of the two charges' relaxation energies, in eV", "methods_and_checks": ["DFT, in supercells of 120 to 224 sites, with the screened hybrid HSE06, r²SCAN with 1/ε∞ of exact exchange (DD-r²SCAN), the middle-range hybrid HISS and plain r²SCAN. Each has its own band edges and its own curves, along the line between the two charges' minima. A small v is a vacancy. These missed their lab check: 20 in HSE06, mostly in GaN, were too large by 0.17 eV on average (53% of their mean), as an offset and not a factor, though changes within a host were good to 28%."], "members": [{"member": "(+2/+1)", "note": "It lies on site 1 of Ga's 2 kinds (4 O at a mean 1.84 Å in the crystal) and site 2 of Ga's 2 kinds (6 O at a mean 2.00 Å in the crystal). +1 is never the stable charge. Its own record has further notes. In In_Ga–Li_Ga(+2), Li has left its site. Its +2 is a form that was reached from a neighbouring charge, 0.44 eV (10% of the gap) under the search's, and other members may have such a form uncounted. HSE06's and r²SCAN's rest on an extended curve.", "HSE06": 1.3, "DD-r²SCAN": 1.47, "HISS": 1.5}, {"member": "(+1/0)", "note": "It lies on site 1 of Ga's 2 kinds (4 O at a mean 1.84 Å in the crystal) and site 2 of Ga's 2 kinds (6 O at a mean 2.00 Å in the crystal). +1 is never the stable charge. Its own record has further notes. r²SCAN's rests on an extended curve.", "HSE06": 1.22, "DD-r²SCAN": 1.39, "HISS": 1.45}, {"member": "(0/-1)", "note": "It lies on site 1 of Ga's 2 kinds (4 O at a mean 1.84 Å in the crystal) and site 2 of Ga's 2 kinds (6 O at a mean 2.00 Å in the crystal). Its own record has further notes. HSE06's, DD-r²SCAN's, HISS's and r²SCAN's rest on an extended curve. In r²SCAN the relaxation energy of In_Ga–Li_Ga(0) is from a calculated point that the curves leave out, where the carrier has partly spread.", "HSE06": 3.37, "DD-r²SCAN": 3.84, "HISS": 4.22}]}, {"quantity": "the classical barrier to capturing an electron, in eV, where the level is in the gap and the curves give one under 2.5", "methods_and_checks": ["DFT, in supercells of 120 to 224 sites, with the screened hybrid HSE06, r²SCAN with 1/ε∞ of exact exchange (DD-r²SCAN), the middle-range hybrid HISS and plain r²SCAN. Each has its own band edges and its own curves, along the line between the two charges' minima. A small v is a vacancy. These missed their lab check: half of 16 in HSE06 were 0.12 to 2.3 eV where the measured activation energy is under 0.09, so a high one doesn't show that the real capture is slow."], "members": [{"member": "(+2/+1)", "note": "It lies on site 1 of Ga's 2 kinds (4 O at a mean 1.84 Å in the crystal) and site 2 of Ga's 2 kinds (6 O at a mean 2.00 Å in the crystal). +1 is never the stable charge. Its own record has further notes. In In_Ga–Li_Ga(+2), Li has left its site. Its +2 is a form that was reached from a neighbouring charge, 0.44 eV (10% of the gap) under the search's, and other members may have such a form uncounted. HSE06's is not found, as the level stops moving. DD-r²SCAN's and HISS's rest on an extended curve. In HSE06 the carrier moves to other atoms on the way to the conduction band, and the curves follow it."}, {"member": "(+1/0)", "note": "It lies on site 1 of Ga's 2 kinds (4 O at a mean 1.84 Å in the crystal) and site 2 of Ga's 2 kinds (6 O at a mean 2.00 Å in the crystal). +1 is never the stable charge. Its own record has further notes."}, {"member": "(0/-1)", "note": "It lies on site 1 of Ga's 2 kinds (4 O at a mean 1.84 Å in the crystal) and site 2 of Ga's 2 kinds (6 O at a mean 2.00 Å in the crystal). Its own record has further notes. DD-r²SCAN's rests on an extended curve."}]}, {"quantity": "the classical barrier to capturing a hole, in eV, where the level is in the gap and the curves give one under 2.5", "methods_and_checks": ["DFT, in supercells of 120 to 224 sites, with the screened hybrid HSE06, r²SCAN with 1/ε∞ of exact exchange (DD-r²SCAN), the middle-range hybrid HISS and plain r²SCAN. Each has its own band edges and its own curves, along the line between the two charges' minima. A small v is a vacancy. These missed their lab check: half of 16 in HSE06 were 0.12 to 2.3 eV where the measured activation energy is under 0.09, so a high one doesn't show that the real capture is slow."], "members": [{"member": "(+2/+1)", "note": "It lies on site 1 of Ga's 2 kinds (4 O at a mean 1.84 Å in the crystal) and site 2 of Ga's 2 kinds (6 O at a mean 2.00 Å in the crystal). +1 is never the stable charge. Its own record has further notes. In In_Ga–Li_Ga(+2), Li has left its site. Its +2 is a form that was reached from a neighbouring charge, 0.44 eV (10% of the gap) under the search's, and other members may have such a form uncounted.", "DD-r²SCAN": 0.0, "HISS": 0.02}, {"member": "(+1/0)", "note": "It lies on site 1 of Ga's 2 kinds (4 O at a mean 1.84 Å in the crystal) and site 2 of Ga's 2 kinds (6 O at a mean 2.00 Å in the crystal). +1 is never the stable charge. Its own record has further notes. HSE06's, DD-r²SCAN's, HISS's and r²SCAN's rest on an extended curve.", "HSE06": 0.01, "DD-r²SCAN": 0.04, "HISS": 0.0}, {"member": "(0/-1)", "note": "It lies on site 1 of Ga's 2 kinds (4 O at a mean 1.84 Å in the crystal) and site 2 of Ga's 2 kinds (6 O at a mean 2.00 Å in the crystal). Its own record has further notes."}]}]}